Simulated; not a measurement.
{"material": "amorphous SiO₂/largely crystalline HfO₂ with an oxide layer of 75% Ti and 25% Be", "family": "dipole layers between amorphous silica and largely crystalline hafnia", "design": {"dopant": "Ti", "codopant": "Be", "share": 25}, "added_cations_1e14_per_cm2": {"Be": 1.81, "Ti": 5.44}, "method": "Learned potentials made this structure. NEP89 quenched the two films, and PET-MAD relaxed them, and then, with every mass set to 25 u, melted the middle of the stack at 5000 K, held it at 3200 K for 4.5 ps, cooled it to 1400 K in 9 ps and then to 100 K, and relaxed it. r²SCAN at 500 eV (PAW, Γ point, dipole correction) then relaxed it for up to 12 steps, towards 0.12 eV/Å. Atoms tagged 0 stayed where the potentials put them, and those tagged 2 moved as one body. The undoped stacks' and crystalline oxides' values were calculated beforehand in the DFT code, with the same PAW files. A threshold shift is the vacuum step of a blank, which is the same stack with a layer of HfO₂, less this stack's.", "check_against_measurements": "This method missed its check: for six elements, differences between mean shifts were 0.32 V off, where 0.25 was allowed and predicting no change gives 0.44. That supports a large change's direction, and not its size. The other quantities are unchecked. No measured shift was compared for Be. Measured with Ti alone, in other stacks: about +0.25 V for 1 nm of its oxide (Maeng et al., Applied Physics Letters 96, 082905, 2010).", "limits": "There is no silicon channel, gate metal or fixed charge, and the layer was put at the interface by hand. The potentials have no explicit long-range electrostatics. PET-MAD's energies favour large dipoles more than r²SCAN's do, so it probably exaggerates differences between layers. The slab's free faces can set its gap. The melt's height is fixed by an assumed volume for each oxide, which the added thickness mostly repeats.", "note": "This is one small glass. Its step scatters from glass to glass by 0.6 to 1.2 V, depending on the layer, so only the mean of many is a prediction. A state's shares are as the DFT code divides it among the atoms, and another division would give other shares.", "zero_of_the_shifts": "The blank only adds HfO₂ to HfO₂, which should shift nothing, yet its vacuum step lies 0.26 ± 0.05 V from that of the stack with no layer, for an unknown cause. So the zero of these shifts is unsure by about that much, and those from the blank were mostly more negative than the measured ones. This layer's mean shift is negative from the blank and positive from the stack with no layer, so the calculation doesn't show which way it moves a threshold.", "threshold_shift_of_all_cells_V": {"mean": -0.066, "standard_error": 0.066, "cells": 126, "mean_from_the_stack_with_no_layer": 0.199}, "r2SCAN": {"vacuum_step_hafnia_less_silica_eV": -1.859, "slab_gap_eV": 2.385, "highest_filled_state_shares": {"O": 0.93, "Si": 0.05, "Hf": 0.0, "Ti": 0.0, "Be": 0.01}, "lowest_empty_state_shares": {"O": 0.2, "Si": 0.01, "Hf": 0.04, "Ti": 0.76, "Be": 0.0}, "threshold_shift_V": 0.89, "largest_force_left_eV_per_angstrom": 0.071, "dopants": {"Be": {"effective_coordination_number": 2.99, "oxygen_bond_angstrom": 1.55, "share_of_its_oxygens_on_Si": 0.83, "share_of_its_oxygens_on_Hf": 0.17}, "Ti": {"effective_coordination_number": 4.04, "oxygen_bond_angstrom": 1.852, "share_of_its_oxygens_on_Si": 0.4, "share_of_its_oxygens_on_Hf": 0.56}}, "Si_O_Si_bridges": 39, "oxygens_on_one_Si": 18, "O_O_bonds": 0}, "structure_from_the_learned_potentials": {"cell_angstrom": [10.5, 10.5, 29.0], "elements": "O O O Si O O Si O O Si Si Si O O Si Si O Si O Si O Si Si Si O O Si O Si O O O Si Si O O Si O O Si O O Si O O O O O O O O O O Si O Si Si O O Si O O O O O O O O Si O O O O Hf Hf O O O O O O O O Hf Hf O O Hf O O O Hf O O O O Hf Hf O O O O Hf O Hf O O O Hf O Hf Hf O O O O O Hf Hf Hf O O O Hf Hf O O Hf O Hf O O O Hf O Hf O O O O Hf O Hf O O O Ti Ti Be O O O O Ti O O Ti O O O Ti O O Ti O Be", "tags": "0110111100111100010000100000110111010111101111010000110011100111100010102121122122212112121111111122221112222122121112211221221112222211211222111111111111111111111111", "positions_angstrom": [[9.99, 1.163, 5.528], [9.313, 0.829, 9.856], [3.963, 0.465, 18.668], [6.334, 0.602, 7.318], [10.357, 8.12, 9.496], [8.028, 5.451, 14.075], [10.186, 2.086, 15.059], [0.856, 10.193, 11.585], [8.33, 4.993, 8.02], [7.31, 4.896, 9.284], [0.133, 1.612, 9.363], [3.674, 7.653, 9.441], [6.991, 1.285, 11.028], [0.587, 2.921, 10.231], [10.016, 8.405, 7.908], [2.273, 7.023, 7.138], [2.165, 5.665, 6.24], [7.414, 8.974, 14.977], [5.89, 4.426, 8.604], [10.462, 2.546, 6.317], [2.137, 4.033, 8.309], [7.879, 7.685, 6.094], [6.626, 6.212, 14.207], [8.198, 4.75, 6.404], [9.816, 9.944, 7.408], [5.176, 10.099, 6.766], [4.969, 8.501, 6.988], [7.59, 0.715, 6.299], [3.805, 3.743, 11.544], [6.257, 6.789, 12.625], [8.616, 7.689, 7.532], [4.968, 2.932, 10.879], [0.161, 6.947, 10.612], [0.68, 0.25, 13.076], [2.608, 6.528, 8.663], [7.177, 6.432, 9.933], [9.007, 10.452, 6.083], [1.303, 7.233, 11.761], [2.665, 4.519, 10.711], [7.768, 0.292, 10.102], [2.236, 0.498, 13.64], [3.49, 7.952, 6.543], [4.626, 6.505, 12.243], [0.311, 9.535, 14.096], [8.241, 8.681, 13.611], [2.907, 2.764, 12.521], [8.546, 9.016, 5.331], [2.324, 8.113, 15.141], [6.987, 0.029, 8.683], [0.841, 7.789, 7.187], [8.214, 6.169, 5.561], [1.482, 3.083, 5.956], [4.356, 7.049, 10.768], [3.433, 1.257, 12.703], [6.249, 7.796, 6.25], [5.566, 3.624, 7.205], [1.417, 4.244, 9.744], [7.781, 9.238, 10.714], [1.443, 0.618, 9.321], [2.477, 4.132, 6.724], [10.492, 2.224, 7.9], [3.202, 5.617, 16.392], [3.767, 7.311, 13.364], [2.699, 8.892, 9.849], [8.732, 1.937, 15.682], [5.664, 2.043, 7.518], [4.088, 3.887, 6.577], [4.992, 8.235, 8.577], [2.115, 10.254, 10.492], [6.736, 4.058, 6.157], [0.405, 5.522, 9.888], [9.41, 3.754, 5.974], [3.638, 0.294, 21.655], [0.478, 0.135, 19.378], [2.226, 5.551, 22.14], [4.79, 1.236, 13.515], [3.927, 3.344, 18.679], [8.847, 2.052, 23.62], [8.849, 9.048, 23.621], [1.929, 5.56, 20.1], [1.111, 0.301, 21.855], [6.362, 3.802, 21.855], [0.789, 9.052, 23.667], [4.172, 7.103, 15.51], [10.142, 0.3, 23.247], [7.556, 3.826, 10.428], [0.824, 1.295, 15.916], [2.227, 9.051, 22.14], [4.273, 8.297, 17.099], [8.848, 5.552, 23.622], [7.338, 7.294, 18.133], [8.449, 5.186, 18.248], [1.613, 1.742, 19.393], [6.1, 2.11, 16.261], [7.115, 5.469, 20.057], [3.58, 0.383, 16.097], [7.834, 2.051, 17.463], [8.257, 9.227, 18.165], [8.89, 7.295, 21.663], [3.597, 9.049, 23.613], [8.89, 0.296, 21.664], [0.788, 2.052, 23.668], [1.863, 10.052, 15.667], [6.441, 2.035, 20.005], [2.896, 5.247, 18.43], [6.363, 0.303, 21.855], [3.637, 3.798, 21.657], [1.109, 3.801, 21.852], [4.89, 7.301, 23.242], [6.73, 3.899, 18.013], [7.478, 9.052, 22.148], [2.225, 2.052, 22.14], [7.135, 9.096, 20.038], [6.036, 2.051, 23.668], [5.348, 5.521, 14.836], [4.72, 5.794, 19.144], [9.289, 0.603, 18.381], [4.89, 0.3, 23.24], [10.142, 3.8, 23.246], [2.804, 1.928, 17.751], [1.69, 3.859, 17.44], [1.112, 7.3, 21.854], [6.363, 7.302, 21.857], [6.064, 7.246, 19.626], [4.89, 3.801, 23.241], [6.037, 5.551, 23.669], [9.27, 5.742, 16.432], [5.671, 3.896, 19.629], [6.312, 10.117, 15.015], [7.477, 2.052, 22.147], [3.595, 2.049, 23.611], [3.597, 5.552, 23.612], [0.79, 5.55, 23.667], [10.142, 7.3, 23.246], [3.247, 2.82, 15.73], [0.722, 7.249, 19.724], [3.639, 7.297, 21.656], [1.883, 9.128, 20.058], [4.446, 4.949, 12.42], [8.887, 3.799, 21.664], [7.478, 5.552, 22.149], [6.037, 9.053, 23.668], [5.657, 0.166, 19.685], [2.177, 7.301, 18.294], [8.494, 9.072, 16.177], [6.481, 7.592, 15.129], [7.656, 7.547, 11.248], [9.709, 5.406, 14.823], [6.505, 2.718, 10.806], [10.343, 7.066, 14.199], [0.159, 3.68, 15.001], [6.788, 0.18, 18.038], [9.963, 8.756, 19.131], [5.186, 1.016, 15.297], [4.648, 8.754, 19.663], [9.148, 3.386, 18.101], [3.238, 8.954, 18.469], [9.296, 6.922, 11.523], [3.347, 0.416, 11.315], [10.271, 1.515, 13.49], [1.693, 7.06, 13.58], [9.885, 5.967, 19.251], [1.659, 10.066, 17.696], [2.148, 4.132, 15.668], [1.794, 5.421, 14.143], [9.695, 8.452, 13.987]]}, "structure_after_r2SCAN": {"cell_angstrom": [10.5, 10.5, 29.0], "elements": "O O O Si O O Si O O Si Si Si O O Si Si O Si O Si O Si Si Si O O Si O Si O O O Si Si O O Si O O Si O O Si O O O O O O O O O O Si O Si Si O O Si O O O O O O O O Si O O O O Hf Hf O O O O O O O O Hf Hf O O Hf O O O Hf O O O O Hf Hf O O O O Hf O Hf O O O Hf O Hf Hf O O O O O Hf Hf Hf O O O Hf Hf O O Hf O Hf O O O Hf O Hf O O O O Hf O Hf O O O Ti Ti Be O O O O Ti O O Ti O O O Ti O O Ti O Be", "tags": "0110111100111100010000100000110111010111101111010000110011100111100010102121122122212112121111111122221112222122121112211221221112222211211222111111111111111111111111", "positions_angstrom": [[9.99, 1.163, 5.528], [9.339, 0.771, 9.835], [4.137, 0.157, 18.651], [6.334, 0.602, 7.318], [10.368, 8.093, 9.494], [8.122, 5.236, 14.004], [10.364, 1.909, 15.073], [0.921, 10.087, 11.569], [8.33, 4.993, 8.02], [7.31, 4.896, 9.284], [0.142, 1.58, 9.351], [3.691, 7.626, 9.425], [7.053, 1.268, 11.044], [0.578, 2.88, 10.236], [10.016, 8.405, 7.908], [2.273, 7.023, 7.138], [2.165, 5.665, 6.24], [7.512, 8.718, 14.973], [5.89, 4.426, 8.604], [10.462, 2.546, 6.317], [2.137, 4.033, 8.309], [7.879, 7.685, 6.094], [6.715, 5.992, 14.129], [8.198, 4.75, 6.404], [9.816, 9.944, 7.408], [5.176, 10.099, 6.766], [4.969, 8.501, 6.988], [7.59, 0.715, 6.299], [3.848, 3.631, 11.51], [6.344, 6.67, 12.586], [8.616, 7.689, 7.532], [4.98, 2.816, 10.797], [0.2, 6.909, 10.592], [0.802, 0.084, 13.078], [2.608, 6.528, 8.663], [7.199, 6.43, 9.926], [9.007, 10.452, 6.083], [1.358, 7.15, 11.74], [2.662, 4.408, 10.743], [7.787, 0.262, 10.097], [2.368, 0.314, 13.618], [3.49, 7.952, 6.543], [4.72, 6.407, 12.172], [0.413, 9.359, 14.084], [8.35, 8.479, 13.604], [3.033, 2.654, 12.564], [8.546, 9.016, 5.331], [2.419, 7.897, 15.1], [6.987, 0.029, 8.683], [0.841, 7.789, 7.187], [8.214, 6.169, 5.561], [1.482, 3.083, 5.956], [4.392, 7.002, 10.733], [3.542, 1.132, 12.69], [6.249, 7.796, 6.25], [5.566, 3.624, 7.205], [1.423, 4.194, 9.748], [7.816, 9.217, 10.726], [1.463, 0.601, 9.312], [2.477, 4.132, 6.724], [10.492, 2.224, 7.9], [3.361, 5.393, 16.389], [3.871, 7.186, 13.318], [2.709, 8.852, 9.823], [8.91, 1.681, 15.677], [5.664, 2.043, 7.518], [4.088, 3.887, 6.577], [4.992, 8.235, 8.577], [2.151, 10.216, 10.459], [6.736, 4.058, 6.157], [0.427, 5.482, 9.869], [9.41, 3.754, 5.974], [3.884, -0.048, 21.645], [0.668, -0.191, 19.34], [2.472, 5.208, 22.13], [4.918, 1.05, 13.466], [4.135, 3.044, 18.657], [9.093, 1.71, 23.61], [9.094, 8.706, 23.611], [2.153, 5.238, 20.088], [1.357, -0.041, 21.845], [6.608, 3.46, 21.845], [1.035, 8.709, 23.657], [4.267, 6.868, 15.434], [10.388, -0.042, 23.237], [7.547, 3.819, 10.424], [1.019, 1.115, 15.914], [2.473, 8.708, 22.131], [4.383, 8.084, 16.996], [9.094, 5.21, 23.612], [7.512, 6.975, 18.139], [8.648, 4.865, 18.238], [1.797, 1.42, 19.33], [6.27, 1.814, 16.254], [7.337, 5.135, 20.052], [3.71, 0.199, 16.075], [8.02, 1.739, 17.452], [8.438, 8.902, 18.168], [9.136, 6.953, 21.653], [3.843, 8.706, 23.603], [9.136, -0.046, 21.654], [1.034, 1.709, 23.658], [2.005, 9.832, 15.638], [6.626, 1.701, 20.006], [3.115, 4.953, 18.409], [6.609, -0.039, 21.845], [3.883, 3.456, 21.647], [1.355, 3.458, 21.842], [5.136, 6.958, 23.232], [6.926, 3.564, 18.018], [7.724, 8.709, 22.138], [2.471, 1.709, 22.13], [7.338, 8.766, 20.037], [6.282, 1.709, 23.658], [5.425, 5.295, 14.727], [4.938, 5.469, 19.142], [9.464, 0.28, 18.367], [5.136, -0.043, 23.231], [10.388, 3.458, 23.236], [2.995, 1.669, 17.715], [1.903, 3.586, 17.405], [1.358, 6.958, 21.844], [6.609, 6.96, 21.847], [6.271, 6.914, 19.645], [5.136, 3.458, 23.231], [6.283, 5.208, 23.659], [9.334, 5.504, 16.405], [5.872, 3.569, 19.628], [6.377, 9.83, 14.996], [7.723, 1.71, 22.137], [3.841, 1.706, 23.601], [3.843, 5.21, 23.602], [1.036, 5.207, 23.657], [10.388, 6.958, 23.236], [3.459, 2.636, 15.657], [0.933, 6.926, 19.717], [3.885, 6.954, 21.646], [2.085, 8.812, 20.045], [4.55, 4.85, 12.311], [9.133, 3.457, 21.654], [7.723, 5.209, 22.139], [6.283, 8.711, 23.658], [5.833, -0.162, 19.666], [2.37, 6.99, 18.29], [8.594, 8.81, 16.17], [6.604, 7.327, 15.116], [7.716, 7.515, 11.248], [9.781, 5.197, 14.793], [6.53, 2.675, 10.774], [10.457, 6.846, 14.206], [0.298, 3.513, 15.006], [6.963, -0.148, 18.041], [10.163, 8.433, 19.112], [5.321, 0.784, 15.249], [4.85, 8.415, 19.592], [9.356, 3.075, 18.045], [3.416, 8.663, 18.431], [9.349, 6.868, 11.517], [3.396, 0.361, 11.271], [10.436, 1.368, 13.503], [1.804, 6.868, 13.538], [10.101, 5.646, 19.214], [1.803, 9.748, 17.65], [2.335, 3.916, 15.622], [2.022, 5.237, 14.088], [9.812, 8.246, 13.971]]}, "run_times": ["melt and quench of 2 cells with the learned potential PET-MAD, 64 runs (166 atoms): 2,324 to 5,666 s each on 4 vCPUs (AMD EPYC, Intel Xeon).", "r²SCAN relaxation, 128 runs (166 atoms): 115 to 806 s each on 16 vCPUs (AMD EPYC, Intel Xeon).", "HSE06 single point, 4 runs (166 atoms): 637 to 804 s each on 16 vCPUs (AMD EPYC, Intel Xeon)."]}